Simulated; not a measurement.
{"formula": "LaIr4In", "space_group": "F-43m", "property": "band gap", "method": {"name": "HSE06, without phonons or spin–orbit coupling", "program": "dft", "known_error": "In our tests HSE06 closed several narrow gaps, of up to 0.3 eV, and an optical one of 0.75 eV. A zero can also be false where the real crystal has a lower symmetry."}, "values": {"band_gap_eV": 0.0, "band_gap_with_spin_orbit_eV": null}, "structure": {"cell": {"a": 7.584}, "sites": [["La", "4a", 0, 0, 0], ["Ir", "16e", 0.6242, 0.6242, 0.6242], ["In", "4c", 0.25, 0.25, 0.25]], "relaxed_in": "r²SCAN", "starting_structure": "a calculated one from the Alexandria database"}, "ground_state": {"method": "r²SCAN", "program": "dft", "energy_above_hull_meV_per_atom": 109, "band_gap_eV": 0.0, "band_gap_with_spin_orbit_eV": 0.0, "magnetic_order": "none"}, "notes_on_the_results": {"notes": ["HSE06 with spin–orbit coupling wasn't run, since so plain a metal would have no gap with it either."]}, "run_times": {"this_property": ["HSE06 single point with band energies (6 atoms, 5×5×5 k-mesh, bands at 7 k-points): 10 s on 16 vCPUs (AMD EPYC)."]}}